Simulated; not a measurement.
{"formula": "BaAg2SnF8", "space_group": "P2/m", "property": "lattice thermal conductivity", "of": {"temperature_K": 300}, "method": {"name": "the phonons' Boltzmann equation with three-phonon, four-phonon and isotope scattering, and wave-like tunnelling between branches, on forces from r²SCAN", "program": "The DFT code, phono3py 4.13 and FourPhonon 1.3, with our own scripts for the force constants", "known_error": "In our tests near 300 K, some in PBEsol, crystals that were too anharmonic for this method or had imaginary modes came out at 0.3 to 4 times the measured value."}, "notes": ["The crystal is taken as perfectly ordered, and any mixing of its elements on one kind of site, as in a solid solution, would usually lower the conductivity, and greatly if their masses differ widely.", "An element's sites are numbered in the order in which the structure lists them.", "Wavevectors q are in the reciprocal axes of the conventional cell.", "The values leave out spin–orbit coupling.", "The remaining notes are on the crystal's structure and ground state.", "r²SCAN puts Cu's and Ag's filled d levels too high, so such a compound's gap is typically 1 to 2 eV too narrow, and can close."], "caution": "Some of these results are doubtful; see the notes after them.", "values": {"conductivity_W_per_m_K": null}, "structure": {"cell": {"a": 4.48, "b": 7.812, "c": 5.542, "beta": 97.31}, "sites": [["Ag", "2i", 0, 0.2487, 0], ["Ba", "1g", 0.5, 0, 0.5], ["Sn", "1h", 0.5, 0.5, 0.5], ["F", "2m", 0.0308, 0, 0.7558], ["F", "2n", 0.1166, 0.5, 0.2816], ["F", "4o", 0.3897, 0.3091, 0.7092]], "relaxed_in": "r²SCAN", "starting_structure": "a calculated one from the Alexandria database"}, "ground_state": {"method": "r²SCAN", "program": "dft", "energy_above_hull_meV_per_atom": 73, "magnetic_order": "none"}, "notes_on_the_results": {"notes": ["The conductivity isn't settled, since at 300 K the calculated widths of its phonons are on average 11.1% of their frequencies, and we trust this perturbation theory only up to 8%. Without four-phonon scattering, whose calculated rates are unsure once they are so high, the mean width would be 7.4%. The fitted force constants give no imaginary phonon.", "The solution itself came to 0.78 W/(m K), as a mean over directions. That and the figures below may be far off, and count as no values. In our tests, crystals that were too anharmonic mostly came out at 0.4 to 0.9 times their measured conductivities, but CuI at 4 times. The force constants were fitted to the forces in 118 randomly displaced supercells, with Born charges found by perturbation theory with r²SCAN.", "By direction, the solution came to 0.87 W/(m K) along a, 0.77 along b and 0.74 along c, and its principal values are 0.64, 0.77 and 0.94. The lowest lies 28° from the normal to a and b.", "The heat capacity is 2.29 MJ/(m³ K). In displacements as large as classical thermal motion's, the cubic forces are 22% of the harmonic ones. The strongest bonds set that figure, which says little of a loosely held atom. Over all the modes, most of which carry little heat, the phonons' widths are on average 11.1% of their frequencies, and would be 7.4% without four-phonon scattering. Four-phonon collisions make 33% of the scattering of those that carry the heat.", "Half of the heat is carried by phonons below 49 cm⁻¹, and nine tenths below 252, in a spectrum that reaches 580 and whose widest gap runs from 334 to 437. Half is carried by free paths of over 1.5 nm, in modes that hold 3.8% of the heat capacity. Half is carried by phonons that are faster than 1.4 km/s, and half by those that live longer than 1.1 ps. These medians follow whichever modes still carry the heat, so more scattering can raise them.", "By frequency, in steps of 50 cm⁻¹ from zero, the shares of the heat are 50, 23, 7, 5, 5, 5 and 1%, with 4% above 350. By branch, counted from the lowest at each wavevector, the first 6 carry 17, 20, 13, 4, 4 and 4%, and the other 30 together 37%.", "These are the 8 modes with the largest shares of the heat on this mesh of 693 wavevectors, each with its number of equivalent wavevectors, its frequency, speed and lifetime, and their joint share: branch 2 at q = (1/11, 1/7, 0), ×4, 19 cm⁻¹, 1.9 km/s, 12 ps, 2.0%; branch 3 at q = (1/11, 0, 0), ×2, 23 cm⁻¹, 3.2 km/s, 7.1 ps, 2.0%; branch 2 at q = (0, 1/7, 1/9), ×4, 19 cm⁻¹, 2.0 km/s, 9.8 ps, 1.8%; branch 3 at q = (0, 1/7, 0), ×2, 28 cm⁻¹, 4.4 km/s, 3.2 ps, 1.4%; branch 2 at q = (1/11, 1/7, −1/9), ×4, 23 cm⁻¹, 2.1 km/s, 7.1 ps, 1.4%; branch 3 at q = (0, 1/7, 1/9), ×4, 33 cm⁻¹, 3.6 km/s, 2.1 ps, 1.2%; branch 3 at q = (1/11, 1/7, 0), ×4, 33 cm⁻¹, 3.6 km/s, 2.0 ps, 1.2%; branch 2 at q = (0, 1/7, 0), ×2, 9 cm⁻¹, 1.7 km/s, 17 ps, 1.1%. The modes nearest Γ also stand for the longer waves that the mesh misses, so their shares, and those of the lowest frequencies, depend on the mesh. The four-phonon rates are sampled at random, so the lifetime and share of a mode that is scattered mostly that way can be far off.", "It would be 37% higher without four-phonon scattering, the same with one isotope of each element, and 1% lower by relaxation times, which treat every collision as resisting the flow. Tunnelling between modes gives 43% of it, or 0.34 W/(m K), which is left out of the shares of the heat above. Our own correction for the longest sound waves, which phono3py's mesh samples poorly, gives 5% of the conductivity. In grains of 100 nm, whose walls scatter every phonon, it is 0.76 W/(m K), or 97% as much. That includes 0.34 W/(m K) of tunnelling, which was calculated again with the walls' scattering added to the modes' widths. Of the heat in those grains, tunnelling aside, half is carried below 53 cm⁻¹ and nine tenths below 258, and the lowest three branches carry 48%. With tunnelling, the conductivity within such a grain is 0.84 W/(m K) along a, 0.75 along b and 0.72 along c. Tunnelling isn't calculated again for the mean values without four-phonon scattering and with one isotope of each element, but is held at 0.34 W/(m K).", "By the fitted force constants, the lowest optical mode at Γ is 42 cm⁻¹, with 98% of its kinetic energy on Ag; and the lowest mode of the waves that double the cell, at q = (0, 0, 1/2), is 16 cm⁻¹, moving the atoms mostly along a, with 69% of its kinetic energy on Ba and 27% on F (22% on F1). Under 40 cm⁻¹ the fit can be off by tens of cm⁻¹, and can hide a weak instability. A mode can be low because its atoms are heavy, so these shares needn't show which atom is held most loosely.", "At 300 K its phonons are strongly damped. Heat then also shifts their frequencies, which is left out, and can change the value by a third or more.", "A separate calculation of its harmonic spectrum, by frozen waves, found no imaginary mode at its own wavevectors."]}, "run_times": {"this_property": ["Drawing of randomly displaced supercells: 2 s on 4 vCPUs (AMD EPYC).", "r²SCAN single point, 100 runs: from 8 s (60 atoms, 6 k-points) to 25 s (60 atoms, 18 k-points) on 16 vCPUs (AMD EPYC), summing to 22 min.", "r²SCAN single point, 22 runs (36 atoms, 12 k-points): 19 to 29 s each on 4 vCPUs (AMD EPYC), summing to 9.6 min.", "r²SCAN DFPT permittivity and Born charges with their ground state (12 atoms, 84 k-points, further k-points of its own for the field's response): 35 s on 16 vCPUs (AMD EPYC).", "phono3py and FourPhonon, phonon Boltzmann transport with three-phonon scattering and randomly sampled four-phonon processes, after a fit of force constants to given forces (12 atoms, 693 three-phonon q-points): 6.2 min on 16 vCPUs (AMD EPYC).", "Together these used 8.3 vCPU-hours."]}}